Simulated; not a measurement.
{"formula": "C18H16FNO", "space_group": "P2_1", "property": "orbital make-up of the electronic states", "method": {"name": "r²SCAN+rVV10, with Löwdin's projections of the states", "program": "our DFT code", "known_error": "In our tests on 61 crystals, our DFT code and VASP agreed within 0.05 eV on a centre and 1 point on a share nine times in ten, but another choice of orbitals often changes a share by 10 to 60% of itself, and typically moves a centre by 0.1 eV, or by 0.3 for an early metal's d and 0.7 for a metal's p."}, "notes": ["Our DFT code projects the states on free atoms' orbitals, made orthogonal by Löwdin's method, and our own script averages over energy, so counts and shares are approximate.", "A shell's centre is the mean energy of the middle 80% of its filled states, over all its element's atoms, and its marks are the means around their 10% and 90% points. Its count includes its share of the bonds, so a formally empty shell has one too.", "What a shell has below the lowest energy that is counted, as in the 2s bands of N, O and F, is left out, so its count can be short.", "Energies are from the valence-band top, and states are counted down to −12 eV. A shell may have gaps between its marks, so its centre is a mean and needn't be a level. Weight in a distant band can pull a mark far out, and the centre too.", "The shares of the highest filled and the lowest empty state are means over any states that are degenerate with them. Those within 0.3 eV can differ, since a flatter band nearby can outweigh that state.", "The rest of the states lies in shells that aren't named, such as most elements' outer s, or in no orbital, as between the atoms.", "The remaining notes are on the crystal's structure and ground state.", "In a crystal of molecules, the gap in r²SCAN+rVV10 was typically 35 to 45% narrower than by G₀W₀ in our tests."], "structure": {"cell": {"a": 10.098, "b": 5.226, "c": 12.772, "beta": 90.1}, "sites": [["C", "2a", 0.0062, 0, 0.2284], ["C", "2a", 0.0422, 0.0174, 0.1279], ["C", "2a", 0.0622, 0.8536, 0.6468], ["C", "2a", 0.1069, 0.647, 0.7273], ["C", "2a", 0.1237, 0.7623, 0.5443], ["C", "2a", 0.1548, 0.888, 0.0797], ["C", "2a", 0.2087, -0.0142, 0.9868], ["C", "2a", 0.2117, 0.6677, 0.1234], ["C", "2a", 0.2577, 0.8822, 0.5212], ["C", "2a", 0.3183, 0.8709, 0.9409], ["C", "2a", 0.3216, 0.5546, 0.0777], ["C", "2a", 0.3288, 0.5795, 0.6634], ["C", "2a", 0.36, 0.7831, 0.5967], ["C", "2a", 0.3756, 0.6558, 0.9864], ["C", "2a", 0.4191, 0.2723, 0.335], ["C", "2a", 0.4241, 0.4722, 0.7287], ["C", "2a", 0.4477, 0.0685, 0.2697], ["C", "2a", 0.4886, 0.88, 0.5982], ["H", "2a", 0.0139, 0.6444, 0.9231], ["H", "2a", 0.0456, 0.3569, 0.3592], ["H", "2a", 0.0626, 0.8843, 0.2836], ["H", "2a", 0.0557, 0.7786, 0.4783], ["H", "2a", 0.0973, 0.0435, 0.669], ["H", "2a", 0.1644, 0.1543, 0.9513], ["H", "2a", 0.1646, 0.7304, 0.7909], ["H", "2a", 0.169, 0.5831, 0.1931], ["H", "2a", 0.2509, 0.0909, 0.5249], ["H", "2a", 0.2881, 0.8329, 0.4413], ["H", "2a", 0.3594, 0.948, 0.8691], ["H", "2a", 0.3643, 0.3843, 0.1124], ["H", "2a", 0.3714, -0.0143, 0.2204], ["H", "2a", 0.3969, 0.3116, 0.7778], ["H", "2a", 0.4611, 0.566, 0.9509], ["H", "2a", 0.4833, 0.5365, 0.4528], ["O", "2a", 0.1434, 0.4905, 0.5618], ["N", "2a", 0.1969, 0.4759, 0.6661], ["F", "2a", 0.2945, 0.3676, 0.335]], "relaxed_in": "r²SCAN+rVV10", "starting_structure": "a measured one from the Crystallography Open Database"}, "values": {"filled_shells": {"C 2p": {"electrons_per_atom": 2.8, "centre_eV": -4.69, "lower_mark_eV": -9.2, "upper_mark_eV": -0.9}, "H 1s": {"electrons_per_atom": 0.7, "centre_eV": -5.5, "lower_mark_eV": -9.6, "upper_mark_eV": -2.8}, "O 2p": {"electrons_per_atom": 4.3, "centre_eV": -3.78, "lower_mark_eV": -8.7, "upper_mark_eV": -0.8}, "N 2p": {"electrons_per_atom": 3.2, "centre_eV": -4.22, "lower_mark_eV": -9.6, "upper_mark_eV": -0.1}, "F 2p": {"electrons_per_atom": 5.2, "centre_eV": -5.92, "lower_mark_eV": -9.0, "upper_mark_eV": -3.1}}, "shares_within_0.3_eV_of_the_valence_band_top_percent": {"C 2p": 71, "N 2p": 16, "O 2p": 7, "F 2p": 2, "H 1s": 1, "the rest": 4}, "shares_within_0.3_eV_of_the_conduction_band_bottom_percent": {"C 2p": 91, "H 1s": 1, "N 2p": 1, "the rest": 7}, "shares_of_the_highest_filled_state_percent": {"C 2p": 59, "N 2p": 21, "O 2p": 11, "F 2p": 2, "H 1s": 1, "the rest": 5}, "shares_of_the_lowest_empty_state_percent": {"C 2p": 91, "H 1s": 1, "N 2p": 1, "the rest": 7}}, "ground_state": {"method": "r²SCAN+rVV10", "program": "our DFT code", "energy_above_hull_meV_per_atom": 263, "magnetic_order": "none"}, "run_times": {"this_property": ["Our DFT code, r²SCAN+rVV10 single point with density of states (74 atoms, 45 k-points, 330-point k-mesh for the density of states): 5.8 min on 16 vCPUs (Intel Xeon)."]}}